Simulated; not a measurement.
{"formula": "SiSe2", "space_group": "I4/mcm", "property": "Seebeck coefficient against doping and temperature", "of": {"carriers": "holes"}, "method": {"name": "Boltzmann equation at a constant relaxation time, on HSE06's bands with spin–orbit coupling, as our own script fitted them to its levels and r²SCAN's", "program": "The DFT code and BoltzTraP2 26.3.1", "known_error": "In our only tests with gaps over 1 eV in r²SCAN, on three oxides and TiCoSb, whose gaps reach 2.2 eV, it fell short of all 14 measured coefficients, typically by a third."}, "notes": ["BoltzTraP2 interpolated the bands from 109 k-points that symmetry leaves distinct, and misses further points near the edges by about 1 meV.", "Each mass is that of one parabolic band with as many holes and the same conductivity or Seebeck coefficient.", "The values without an axis are for grains of all orientations side by side.", "While one sign of carrier conducts, the coefficient depends on how the relaxation time changes with energy, and not on its length. The second set of values has scattering in proportion to the density of states, which in doped crystals missed measurements by more, nearly always falling short, and sometimes had the wrong sign.", "The highest power factor is sought among the dopings of 10¹⁷ to 10²¹ per cm³ that give the coefficient the carriers' own sign, and leave the Fermi level within 0.5 eV of the gap.", "Doping only moves the Fermi level in the static crystal's bands, which is crude at 10²¹ per cm³. Phonon drag and polarons are left out, and whether the crystal can be so doped or so heated isn't calculated.", "The remaining notes are on the crystal's structure and ground state.", "The gap in r²SCAN+rVV10 is typically 20 to 30% too narrow, by our tests."], "caution": "The crystal's structure or ground state is in some doubt; see the notes after the results.", "values": {"net_doping_per_cm3": [1e+18, 1e+19, 1e+20, 1e+21], "seebeck_coefficient_microvolt_per_K": {"300 K": [543, 346, 163, 55], "600 K": [641, 443, 251, 100], "900 K": [699, 501, 306, 134]}, "seebeck_coefficient_with_scattering_by_density_of_states_microvolt_per_K": {"300 K": [490, 294, 119, 15], "600 K": [579, 382, 192, 51], "900 K": [634, 436, 242, 83]}, "seebeck_coefficient_by_axis_microvolt_per_K": {"a": {"300 K": [539, 343, 159, 44], "600 K": [630, 432, 239, 83], "900 K": [682, 484, 289, 115]}, "c": {"300 K": [549, 352, 170, 67], "600 K": [656, 458, 267, 117], "900 K": [719, 521, 326, 150]}}, "conductivity_over_relaxation_time_1e18_per_ohm_m_s": {"300 K": [0.019, 0.19, 1.8, 16], "600 K": [0.018, 0.18, 1.7, 16], "900 K": [0.016, 0.16, 1.6, 15]}, "conductivity_over_relaxation_time_by_axis_1e18_per_ohm_m_s": {"a": {"300 K": [0.017, 0.17, 1.7, 13], "600 K": [0.015, 0.15, 1.5, 12], "900 K": [0.013, 0.13, 1.3, 11]}, "c": {"300 K": [0.022, 0.22, 2.2, 23], "600 K": [0.022, 0.22, 2.2, 23], "900 K": [0.022, 0.22, 2.3, 23]}}, "fermi_level_below_the_valence_band_top_eV": {"300 K": [-0.1, -0.04, 0.04, 0.22], "600 K": [-0.25, -0.13, 0.0, 0.2], "900 K": [-0.43, -0.25, -0.07, 0.18]}, "conductivity_mass_in_electron_masses": {"300 K": [1.5, 1.5, 1.5, 1.7], "600 K": [1.6, 1.6, 1.6, 1.8], "900 K": [1.7, 1.7, 1.7, 1.9]}, "seebeck_mass_in_electron_masses": {"300 K": [1.5, 1.5, 1.5, 1.8], "600 K": [1.6, 1.6, 1.6, 1.8], "900 K": [1.6, 1.6, 1.7, 1.7]}, "highest_power_factor_over_relaxation_time_1e10_W_per_m_K2_s": {"300 K": 5.1, "600 K": 16, "900 K": 27}, "doping_at_that_power_factor_per_cm3": {"300 K": 2e+20, "600 K": 7e+20, "900 K": 8e+20}, "seebeck_coefficient_at_that_power_factor_microvolt_per_K": {"300 K": 128, "600 K": 115, "900 K": 146}, "gap_of_these_bands_eV": 2.51}, "structure": {"cell": {"a": 7.822, "c": 5.91}, "sites": [["Si", "4b", 0, 0.5, 0.25], ["Se", "8h", 0.1573, 0.6573, 0]], "relaxed_in": "r²SCAN+rVV10", "starting_structure": "a calculated one from the Materials Project"}, "ground_state": {"method": "r²SCAN+rVV10", "program": "dft", "energy_above_hull_meV_per_atom": 30, "magnetic_order": "none"}, "notes_on_the_results": {"notes": ["The bands are r²SCAN's, corrected by a fit to HSE06's own levels at 40 k-points. Near the edges the fit misses a point that is left out of it by about 2 meV, on average.", "The bands have a gap of 2.51 eV, against a gap of 1.94 eV in r²SCAN with spin–orbit coupling.", "Within 0.3 eV of their top, the valence bands have maxima at the zone-boundary point k = (1, 0, 0) (one valley). Here k is in the reciprocal axes of the conventional cell. Valleys with a barrier of under 15 meV between them count as one.", "The remaining notes are on the crystal's structure and ground state.", "The crystal lies 30 meV per atom above another structure of this formula, one built by analogy with a form of SiS₂, in space group P2_1/c, whose strongest bonds, judged by their lengths, form layers."]}, "run_times": {"this_property": ["r²SCAN single point, 2 runs (6 atoms): 5 s (45 k-points) and 7 s (256 k-points) on 4 vCPUs (AMD EPYC).", "r²SCAN single point with band energies, 3 runs (6 atoms, 45 k-points): from 5 s (bands at 25 k-points) to 10 s (bands at 60 k-points) on 4 vCPUs (AMD EPYC), summing to 22 s.", "r²SCAN+SOC single point with band energies, 2 runs (6 atoms, 45 k-points): 7 s (bands at 36 k-points) and 11 s (bands at 77 k-points) on 16 vCPUs (AMD EPYC).", "r²SCAN+SOC single point with band energies, 4 runs (6 atoms, 45 k-points): from 7 s (bands at 3 k-points) to 13 s (bands at 16 k-points) on 4 vCPUs, summing to 41 s.", "Gaussian-process model of a hybrid's correction to the bands, 3 runs: 1 s each on 4 vCPUs (AMD EPYC), summing to 3 s.", "HSE06+SOC single point with band energies, 2 runs (6 atoms, 45 k-points, light settings): 41 s (bands at 13 k-points) and 51 s (bands at 18 k-points) on 16 vCPUs (AMD EPYC).", "BoltzTraP2, band interpolation and Boltzmann transport (6 atoms, 6 bands, 109 irreducible k-points): 3 s on 4 vCPUs (AMD EPYC).", "BoltzTraP2, band interpolation and search for valleys (6 atoms, 6 bands, 109 irreducible k-points): 2 s on 4 vCPUs (AMD EPYC).", "Together these used 35 vCPU-minutes."]}}